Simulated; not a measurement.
{"series": "N atoms in place of O in amorphous In–Ga–Zn oxides with In:Ga = 3:1", "what_changes": "Zn's share of the cations, and the rate of cooling where the members' names differ in it", "about": "These values are gathered from the members' own records, and the series may have further members that aren't given here. A pair of members is compared in the methods that have both. The methods disagree on it if two put it in opposite orders, each by more than any stated margin, and it's otherwise too close to tell if one is within that margin. Signs are counted likewise. A percentage is null where the mean size is within the margin. Agreement between methods doesn't show that they're right.", "quantities": [{"quantity": "the mean over sites of the level (+1/−1) from the conduction edge, in eV", "methods_and_checks": ["Plane-wave PAW DFT in our DFT code, in periodic amorphous cells of about 72 metal atoms that a learned potential quenched and r²SCAN relaxed. r²SCAN found the structures, and the hybrids are single points there. DD-PBE0 has 1/ε∞ of exact exchange, and HISS is a double range-separated hybrid. Each site is an O that was chosen at random, apart from its cell's others. \"HSE06, relaxed\" is no single point, but has each structure converged again in HSE06. At each charge DFT relaxed starting structures about the site. Where a first round of those gave a form of the wanted sort, with an even number of electrons, a learned potential proposed more. The lowest form of that sort was taken, which needn't be the lowest in the cell. Where hops were searched, it then settled, step by step, into any lower minimum that it reaches with its charge kept, either over less than 0.2 eV or, if that minimum is no hop away, by a way no higher than its lowest hop. The film wasn't annealed about it. At −1 it's the ion N³⁻ at the chosen O's site, or within 2.5 Å of it. At 0 that N has one hole, and at +1 it's bonded to a neighbouring O, wherever the two then lie. A lone N with two holes, or one that is bonded to several O, wasn't searched. A single hole counts as trapped if two atoms have at least 0.45 of its spin in r²SCAN, by Hirshfeld's moments. r²SCAN tends to spread a hole, and to distort the film too little about it. It may find none where a hybrid would, and the hybrids' single points may bind one too weakly. That, or a missed form, would make the correlation energy U too low. A formation energy has the Fermi level at the same method's conduction edge, counts N from ½N₂ and O from ½O₂ at rest, and has Kumagai and Oba's correction for a charge's images. A level (q/q′) is the Fermi level at which those charges' lowest forms tie. Unless they say otherwise, levels are counted from the same method's conduction edge in the perfect cell, with its atoms at rest, so a positive one is in the band. The valence edge is that cell's highest filled level, and a level under it means that the holes would rather be in the band. Two charges' forms may lie at different places, and what is calculated from both then includes the energy of that move. A site that has no such form, as one that traps nothing, has no value. Two sites that lead to one form count once. The methods share their sites, so they can agree on a difference that is only the sites' scatter. At 30 sites of ten such defects in three compositions, r²SCAN's search was repeated with up to twice the starts and other random shakes. Of their 55 forms, 51 kept their energy within 0.05 eV. The other four differed by 0.3 to 0.5 eV (20 to 35% of r²SCAN's mean gap), two each way, so a search can miss a lower form. In cells four times as large, relaxed again in r²SCAN at the lower cutoff and with no new search, 55 formation energies moved by 0.13 eV, and 39 levels by 0.12 (root mean squares; both about 9% of that gap). Those of charged added O, of two holes and of two trapped electrons moved by up to 0.5. At the same structures, 16 r²SCAN levels differed in VASP by 0.04 eV, and 47 formation energies by 0.08 (root mean squares; 3 and 6% of that gap). From each method's conduction edge, 27 two-electron levels of added O, and of N, F or Cl in an O's place, lay on average 0.60 eV higher in r²SCAN than in the RPA with G₀W₀'s edge, and 0.42 higher in HSE06 (20 and 14% of G₀W₀'s gap). DD-PBE0's and HISS's differed from the RPA's by 2 and 4% of it (root mean squares). No energy or level of this defect in an amorphous film was compared with a measurement, so those and their trends with composition are unchecked. In crystals, the enthalpies of making Zn₃N₂, GaN and InN from their metals' oxides and N₂, with O₂ given off, were compared with measured ones, at 298 K and with r²SCAN's harmonic modes. HSE06's were 8% too low (0.39 eV for each N; a root mean square), which misses our bar of 0.2 eV, DD-PBE0's 8%, r²SCAN's 6% and HISS's 3%. HSE06's changes between metals were off by 22% of the measured changes, within our bar of 50%. In crystalline ZnO, the (0/−1) level's depth under the conduction edge was compared with a measured optical threshold. HSE06's was 45% too shallow (0.95 eV), which misses our bar of 0.3 eV, r²SCAN's 72%, DD-PBE0's 30% and HISS's 27%, though a threshold can overstate a level's depth. There HSE06 puts most of the neutral form's hole on N, as is observed. The level's change between oxides is unchecked. HSE06's gap of amorphous InGaZnO₄ is 21% under measured ones, and DD-PBE0's and HISS's are 8 to 9% over."], "members": [{"member": "In:Ga:Zn = 3:1:0, cooled at 10 K/ps", "note": "Over 16 of 16 sites, with a standard error of about 0.06.", "r²SCAN": -0.34, "HSE06": -0.47, "DD-PBE0": -0.79, "HISS": -0.88, "HSE06, relaxed": -0.5}, {"member": "In:Ga:Zn = 3:1:1, cooled at 10 K/ps", "note": "Over 15 of 16 sites, with a standard error of about 0.08.", "r²SCAN": -0.35, "HSE06": -0.49, "DD-PBE0": -0.84, "HISS": -0.9, "HSE06, relaxed": -0.53}, {"member": "In:Ga:Zn = 3:1:2, cooled at 10 K/ps", "note": "Over 13 of 14 sites, with a standard error of about 0.06.", "r²SCAN": -0.4, "HSE06": -0.54, "DD-PBE0": -0.89, "HISS": -0.95, "HSE06, relaxed": -0.58}], "agreement": {"margin": 0.12, "all methods": {"on_each_member's_sign": {"agree": 3, "disagree": 0}, "on_each_pair's_order": {"agree": 0, "disagree": 0, "too_close_to_tell": 3}}, "HSE06 against r²SCAN": {"on_each_member's_sign": {"agree": 3, "disagree": 0}, "on_each_pair's_order": {"agree": 0, "disagree": 0, "too_close_to_tell": 3}, "mean_difference": -0.137, "mean_absolute_difference_as_percent_of_the_mean_size": 37.6, "mean_absolute_difference_in_changes_between_members_as_percent_of_their_mean_size": null}, "DD-PBE0 against r²SCAN": {"on_each_member's_sign": {"agree": 3, "disagree": 0}, "on_each_pair's_order": {"agree": 0, "disagree": 0, "too_close_to_tell": 3}, "mean_difference": -0.477, "mean_absolute_difference_as_percent_of_the_mean_size": 131.2, "mean_absolute_difference_in_changes_between_members_as_percent_of_their_mean_size": null}, "HISS against r²SCAN": {"on_each_member's_sign": {"agree": 3, "disagree": 0}, "on_each_pair's_order": {"agree": 0, "disagree": 0, "too_close_to_tell": 3}, "mean_difference": -0.547, "mean_absolute_difference_as_percent_of_the_mean_size": 150.5, "mean_absolute_difference_in_changes_between_members_as_percent_of_their_mean_size": null}, "HSE06, relaxed against r²SCAN": {"on_each_member's_sign": {"agree": 3, "disagree": 0}, "on_each_pair's_order": {"agree": 0, "disagree": 0, "too_close_to_tell": 3}, "mean_difference": -0.173, "mean_absolute_difference_as_percent_of_the_mean_size": 47.7, "mean_absolute_difference_in_changes_between_members_as_percent_of_their_mean_size": null}}}, {"quantity": "the mean over sites of the level (+1/0) from the conduction edge, in eV", "methods_and_checks": ["Plane-wave PAW DFT in our DFT code, in periodic amorphous cells of about 72 metal atoms that a learned potential quenched and r²SCAN relaxed. r²SCAN found the structures, and the hybrids are single points there. DD-PBE0 has 1/ε∞ of exact exchange, and HISS is a double range-separated hybrid. Each site is an O that was chosen at random, apart from its cell's others. \"HSE06, relaxed\" is no single point, but has each structure converged again in HSE06. At each charge DFT relaxed starting structures about the site. Where a first round of those gave a form of the wanted sort, with an even number of electrons, a learned potential proposed more. The lowest form of that sort was taken, which needn't be the lowest in the cell. Where hops were searched, it then settled, step by step, into any lower minimum that it reaches with its charge kept, either over less than 0.2 eV or, if that minimum is no hop away, by a way no higher than its lowest hop. The film wasn't annealed about it. At −1 it's the ion N³⁻ at the chosen O's site, or within 2.5 Å of it. At 0 that N has one hole, and at +1 it's bonded to a neighbouring O, wherever the two then lie. A lone N with two holes, or one that is bonded to several O, wasn't searched. A single hole counts as trapped if two atoms have at least 0.45 of its spin in r²SCAN, by Hirshfeld's moments. r²SCAN tends to spread a hole, and to distort the film too little about it. It may find none where a hybrid would, and the hybrids' single points may bind one too weakly. That, or a missed form, would make the correlation energy U too low. A formation energy has the Fermi level at the same method's conduction edge, counts N from ½N₂ and O from ½O₂ at rest, and has Kumagai and Oba's correction for a charge's images. A level (q/q′) is the Fermi level at which those charges' lowest forms tie. Unless they say otherwise, levels are counted from the same method's conduction edge in the perfect cell, with its atoms at rest, so a positive one is in the band. The valence edge is that cell's highest filled level, and a level under it means that the holes would rather be in the band. Two charges' forms may lie at different places, and what is calculated from both then includes the energy of that move. A site that has no such form, as one that traps nothing, has no value. Two sites that lead to one form count once. The methods share their sites, so they can agree on a difference that is only the sites' scatter. At 30 sites of ten such defects in three compositions, r²SCAN's search was repeated with up to twice the starts and other random shakes. Of their 55 forms, 51 kept their energy within 0.05 eV. The other four differed by 0.3 to 0.5 eV (20 to 35% of r²SCAN's mean gap), two each way, so a search can miss a lower form. In cells four times as large, relaxed again in r²SCAN at the lower cutoff and with no new search, 55 formation energies moved by 0.13 eV, and 39 levels by 0.12 (root mean squares; both about 9% of that gap). Those of charged added O, of two holes and of two trapped electrons moved by up to 0.5. At the same structures, 16 r²SCAN levels differed in VASP by 0.04 eV, and 47 formation energies by 0.08 (root mean squares; 3 and 6% of that gap). From each method's conduction edge, 27 two-electron levels of added O, and of N, F or Cl in an O's place, lay on average 0.60 eV higher in r²SCAN than in the RPA with G₀W₀'s edge, and 0.42 higher in HSE06 (20 and 14% of G₀W₀'s gap). DD-PBE0's and HISS's differed from the RPA's by 2 and 4% of it (root mean squares). No energy or level of this defect in an amorphous film was compared with a measurement, so those and their trends with composition are unchecked. In crystals, the enthalpies of making Zn₃N₂, GaN and InN from their metals' oxides and N₂, with O₂ given off, were compared with measured ones, at 298 K and with r²SCAN's harmonic modes. HSE06's were 8% too low (0.39 eV for each N; a root mean square), which misses our bar of 0.2 eV, DD-PBE0's 8%, r²SCAN's 6% and HISS's 3%. HSE06's changes between metals were off by 22% of the measured changes, within our bar of 50%. In crystalline ZnO, the (0/−1) level's depth under the conduction edge was compared with a measured optical threshold. HSE06's was 45% too shallow (0.95 eV), which misses our bar of 0.3 eV, r²SCAN's 72%, DD-PBE0's 30% and HISS's 27%, though a threshold can overstate a level's depth. There HSE06 puts most of the neutral form's hole on N, as is observed. The level's change between oxides is unchecked. HSE06's gap of amorphous InGaZnO₄ is 21% under measured ones, and DD-PBE0's and HISS's are 8 to 9% over."], "members": [{"member": "In:Ga:Zn = 3:1:0, cooled at 10 K/ps", "note": "Over 15 of 16 sites, with a standard error of about 0.08.", "r²SCAN": -0.29, "HSE06": -0.27, "DD-PBE0": -0.6, "HISS": -0.81, "HSE06, relaxed": -0.3}, {"member": "In:Ga:Zn = 3:1:1, cooled at 10 K/ps", "note": "Over 14 of 16 sites, with a standard error of about 0.08.", "r²SCAN": -0.4, "HSE06": -0.4, "DD-PBE0": -0.76, "HISS": -0.94, "HSE06, relaxed": -0.43}, {"member": "In:Ga:Zn = 3:1:2, cooled at 10 K/ps", "note": "Over 13 of 14 sites, with a standard error of about 0.14.", "r²SCAN": -0.51, "HSE06": -0.5, "DD-PBE0": -0.86, "HISS": -1.04, "HSE06, relaxed": -0.53}], "agreement": {"margin": 0.2, "all methods": {"on_each_member's_sign": {"agree": 3, "disagree": 0}, "on_each_pair's_order": {"agree": 1, "disagree": 0, "too_close_to_tell": 2}}, "HSE06 against r²SCAN": {"on_each_member's_sign": {"agree": 3, "disagree": 0}, "on_each_pair's_order": {"agree": 1, "disagree": 0, "too_close_to_tell": 2}, "mean_difference": 0.01, "mean_absolute_difference_as_percent_of_the_mean_size": 2.5, "mean_absolute_difference_in_changes_between_members_as_percent_of_their_mean_size": null}, "DD-PBE0 against r²SCAN": {"on_each_member's_sign": {"agree": 3, "disagree": 0}, "on_each_pair's_order": {"agree": 1, "disagree": 0, "too_close_to_tell": 2}, "mean_difference": -0.34, "mean_absolute_difference_as_percent_of_the_mean_size": 85.0, "mean_absolute_difference_in_changes_between_members_as_percent_of_their_mean_size": null}, "HISS against r²SCAN": {"on_each_member's_sign": {"agree": 3, "disagree": 0}, "on_each_pair's_order": {"agree": 1, "disagree": 0, "too_close_to_tell": 2}, "mean_difference": -0.53, "mean_absolute_difference_as_percent_of_the_mean_size": 132.5, "mean_absolute_difference_in_changes_between_members_as_percent_of_their_mean_size": null}, "HSE06, relaxed against r²SCAN": {"on_each_member's_sign": {"agree": 3, "disagree": 0}, "on_each_pair's_order": {"agree": 1, "disagree": 0, "too_close_to_tell": 2}, "mean_difference": -0.02, "mean_absolute_difference_as_percent_of_the_mean_size": 5.0, "mean_absolute_difference_in_changes_between_members_as_percent_of_their_mean_size": null}}}, {"quantity": "the mean over sites of the level (0/−1) from the conduction edge, in eV", "methods_and_checks": ["Plane-wave PAW DFT in our DFT code, in periodic amorphous cells of about 72 metal atoms that a learned potential quenched and r²SCAN relaxed. r²SCAN found the structures, and the hybrids are single points there. DD-PBE0 has 1/ε∞ of exact exchange, and HISS is a double range-separated hybrid. Each site is an O that was chosen at random, apart from its cell's others. \"HSE06, relaxed\" is no single point, but has each structure converged again in HSE06. At each charge DFT relaxed starting structures about the site. Where a first round of those gave a form of the wanted sort, with an even number of electrons, a learned potential proposed more. The lowest form of that sort was taken, which needn't be the lowest in the cell. Where hops were searched, it then settled, step by step, into any lower minimum that it reaches with its charge kept, either over less than 0.2 eV or, if that minimum is no hop away, by a way no higher than its lowest hop. The film wasn't annealed about it. At −1 it's the ion N³⁻ at the chosen O's site, or within 2.5 Å of it. At 0 that N has one hole, and at +1 it's bonded to a neighbouring O, wherever the two then lie. A lone N with two holes, or one that is bonded to several O, wasn't searched. A single hole counts as trapped if two atoms have at least 0.45 of its spin in r²SCAN, by Hirshfeld's moments. r²SCAN tends to spread a hole, and to distort the film too little about it. It may find none where a hybrid would, and the hybrids' single points may bind one too weakly. That, or a missed form, would make the correlation energy U too low. A formation energy has the Fermi level at the same method's conduction edge, counts N from ½N₂ and O from ½O₂ at rest, and has Kumagai and Oba's correction for a charge's images. A level (q/q′) is the Fermi level at which those charges' lowest forms tie. Unless they say otherwise, levels are counted from the same method's conduction edge in the perfect cell, with its atoms at rest, so a positive one is in the band. The valence edge is that cell's highest filled level, and a level under it means that the holes would rather be in the band. Two charges' forms may lie at different places, and what is calculated from both then includes the energy of that move. A site that has no such form, as one that traps nothing, has no value. Two sites that lead to one form count once. The methods share their sites, so they can agree on a difference that is only the sites' scatter. At 30 sites of ten such defects in three compositions, r²SCAN's search was repeated with up to twice the starts and other random shakes. Of their 55 forms, 51 kept their energy within 0.05 eV. The other four differed by 0.3 to 0.5 eV (20 to 35% of r²SCAN's mean gap), two each way, so a search can miss a lower form. In cells four times as large, relaxed again in r²SCAN at the lower cutoff and with no new search, 55 formation energies moved by 0.13 eV, and 39 levels by 0.12 (root mean squares; both about 9% of that gap). Those of charged added O, of two holes and of two trapped electrons moved by up to 0.5. At the same structures, 16 r²SCAN levels differed in VASP by 0.04 eV, and 47 formation energies by 0.08 (root mean squares; 3 and 6% of that gap). From each method's conduction edge, 27 two-electron levels of added O, and of N, F or Cl in an O's place, lay on average 0.60 eV higher in r²SCAN than in the RPA with G₀W₀'s edge, and 0.42 higher in HSE06 (20 and 14% of G₀W₀'s gap). DD-PBE0's and HISS's differed from the RPA's by 2 and 4% of it (root mean squares). No energy or level of this defect in an amorphous film was compared with a measurement, so those and their trends with composition are unchecked. In crystals, the enthalpies of making Zn₃N₂, GaN and InN from their metals' oxides and N₂, with O₂ given off, were compared with measured ones, at 298 K and with r²SCAN's harmonic modes. HSE06's were 8% too low (0.39 eV for each N; a root mean square), which misses our bar of 0.2 eV, DD-PBE0's 8%, r²SCAN's 6% and HISS's 3%. HSE06's changes between metals were off by 22% of the measured changes, within our bar of 50%. In crystalline ZnO, the (0/−1) level's depth under the conduction edge was compared with a measured optical threshold. HSE06's was 45% too shallow (0.95 eV), which misses our bar of 0.3 eV, r²SCAN's 72%, DD-PBE0's 30% and HISS's 27%, though a threshold can overstate a level's depth. There HSE06 puts most of the neutral form's hole on N, as is observed. The level's change between oxides is unchecked. HSE06's gap of amorphous InGaZnO₄ is 21% under measured ones, and DD-PBE0's and HISS's are 8 to 9% over."], "members": [{"member": "In:Ga:Zn = 3:1:0, cooled at 10 K/ps", "note": "Over 15 of 16 sites, with a standard error of about 0.10.", "r²SCAN": -0.37, "HSE06": -0.65, "DD-PBE0": -0.96, "HISS": -0.95, "HSE06, relaxed": -0.68}, {"member": "In:Ga:Zn = 3:1:1, cooled at 10 K/ps", "note": "Over 15 of 16 sites, with a standard error of about 0.10.", "r²SCAN": -0.18, "HSE06": -0.47, "DD-PBE0": -0.8, "HISS": -0.73, "HSE06, relaxed": -0.51}, {"member": "In:Ga:Zn = 3:1:2, cooled at 10 K/ps", "note": "Over 13 of 14 sites, with a standard error of about 0.15.", "r²SCAN": -0.28, "HSE06": -0.58, "DD-PBE0": -0.91, "HISS": -0.87, "HSE06, relaxed": -0.62}], "agreement": {"margin": 0.21, "all methods": {"on_each_member's_sign": {"agree": 2, "disagree": 0, "too_close_to_tell": 1}, "on_each_pair's_order": {"agree": 0, "disagree": 0, "too_close_to_tell": 3}}, "HSE06 against r²SCAN": {"on_each_member's_sign": {"agree": 2, "disagree": 0, "too_close_to_tell": 1}, "on_each_pair's_order": {"agree": 0, "disagree": 0, "too_close_to_tell": 3}, "mean_difference": -0.29, "mean_absolute_difference_as_percent_of_the_mean_size": 104.8, "mean_absolute_difference_in_changes_between_members_as_percent_of_their_mean_size": null}, "DD-PBE0 against r²SCAN": {"on_each_member's_sign": {"agree": 2, "disagree": 0, "too_close_to_tell": 1}, "on_each_pair's_order": {"agree": 0, "disagree": 0, "too_close_to_tell": 3}, "mean_difference": -0.613, "mean_absolute_difference_as_percent_of_the_mean_size": 221.7, "mean_absolute_difference_in_changes_between_members_as_percent_of_their_mean_size": null}, "HISS against r²SCAN": {"on_each_member's_sign": {"agree": 2, "disagree": 0, "too_close_to_tell": 1}, "on_each_pair's_order": {"agree": 0, "disagree": 0, "too_close_to_tell": 3}, "mean_difference": -0.573, "mean_absolute_difference_as_percent_of_the_mean_size": 207.2, "mean_absolute_difference_in_changes_between_members_as_percent_of_their_mean_size": null}, "HSE06, relaxed against r²SCAN": {"on_each_member's_sign": {"agree": 2, "disagree": 0, "too_close_to_tell": 1}, "on_each_pair's_order": {"agree": 0, "disagree": 0, "too_close_to_tell": 3}, "mean_difference": -0.327, "mean_absolute_difference_as_percent_of_the_mean_size": 118.1, "mean_absolute_difference_in_changes_between_members_as_percent_of_their_mean_size": null}}}, {"quantity": "the mean over sites of the level (+1/−1) over the valence edge, in eV", "methods_and_checks": ["Plane-wave PAW DFT in our DFT code, in periodic amorphous cells of about 72 metal atoms that a learned potential quenched and r²SCAN relaxed. r²SCAN found the structures, and the hybrids are single points there. DD-PBE0 has 1/ε∞ of exact exchange, and HISS is a double range-separated hybrid. Each site is an O that was chosen at random, apart from its cell's others. \"HSE06, relaxed\" is no single point, but has each structure converged again in HSE06. At each charge DFT relaxed starting structures about the site. Where a first round of those gave a form of the wanted sort, with an even number of electrons, a learned potential proposed more. The lowest form of that sort was taken, which needn't be the lowest in the cell. Where hops were searched, it then settled, step by step, into any lower minimum that it reaches with its charge kept, either over less than 0.2 eV or, if that minimum is no hop away, by a way no higher than its lowest hop. The film wasn't annealed about it. At −1 it's the ion N³⁻ at the chosen O's site, or within 2.5 Å of it. At 0 that N has one hole, and at +1 it's bonded to a neighbouring O, wherever the two then lie. A lone N with two holes, or one that is bonded to several O, wasn't searched. A single hole counts as trapped if two atoms have at least 0.45 of its spin in r²SCAN, by Hirshfeld's moments. r²SCAN tends to spread a hole, and to distort the film too little about it. It may find none where a hybrid would, and the hybrids' single points may bind one too weakly. That, or a missed form, would make the correlation energy U too low. A formation energy has the Fermi level at the same method's conduction edge, counts N from ½N₂ and O from ½O₂ at rest, and has Kumagai and Oba's correction for a charge's images. A level (q/q′) is the Fermi level at which those charges' lowest forms tie. Unless they say otherwise, levels are counted from the same method's conduction edge in the perfect cell, with its atoms at rest, so a positive one is in the band. The valence edge is that cell's highest filled level, and a level under it means that the holes would rather be in the band. Two charges' forms may lie at different places, and what is calculated from both then includes the energy of that move. A site that has no such form, as one that traps nothing, has no value. Two sites that lead to one form count once. The methods share their sites, so they can agree on a difference that is only the sites' scatter. At 30 sites of ten such defects in three compositions, r²SCAN's search was repeated with up to twice the starts and other random shakes. Of their 55 forms, 51 kept their energy within 0.05 eV. The other four differed by 0.3 to 0.5 eV (20 to 35% of r²SCAN's mean gap), two each way, so a search can miss a lower form. In cells four times as large, relaxed again in r²SCAN at the lower cutoff and with no new search, 55 formation energies moved by 0.13 eV, and 39 levels by 0.12 (root mean squares; both about 9% of that gap). Those of charged added O, of two holes and of two trapped electrons moved by up to 0.5. At the same structures, 16 r²SCAN levels differed in VASP by 0.04 eV, and 47 formation energies by 0.08 (root mean squares; 3 and 6% of that gap). From each method's conduction edge, 27 two-electron levels of added O, and of N, F or Cl in an O's place, lay on average 0.60 eV higher in r²SCAN than in the RPA with G₀W₀'s edge, and 0.42 higher in HSE06 (20 and 14% of G₀W₀'s gap). DD-PBE0's and HISS's differed from the RPA's by 2 and 4% of it (root mean squares). No energy or level of this defect in an amorphous film was compared with a measurement, so those and their trends with composition are unchecked. In crystals, the enthalpies of making Zn₃N₂, GaN and InN from their metals' oxides and N₂, with O₂ given off, were compared with measured ones, at 298 K and with r²SCAN's harmonic modes. HSE06's were 8% too low (0.39 eV for each N; a root mean square), which misses our bar of 0.2 eV, DD-PBE0's 8%, r²SCAN's 6% and HISS's 3%. HSE06's changes between metals were off by 22% of the measured changes, within our bar of 50%. In crystalline ZnO, the (0/−1) level's depth under the conduction edge was compared with a measured optical threshold. HSE06's was 45% too shallow (0.95 eV), which misses our bar of 0.3 eV, r²SCAN's 72%, DD-PBE0's 30% and HISS's 27%, though a threshold can overstate a level's depth. There HSE06 puts most of the neutral form's hole on N, as is observed. The level's change between oxides is unchecked. HSE06's gap of amorphous InGaZnO₄ is 21% under measured ones, and DD-PBE0's and HISS's are 8 to 9% over."], "members": [{"member": "In:Ga:Zn = 3:1:0, cooled at 10 K/ps", "note": "Over 16 of 16 sites, with a standard error of about 0.06.", "r²SCAN": 0.95, "HSE06": 1.81, "DD-PBE0": 2.22, "HISS": 2.33, "HSE06, relaxed": 1.82}, {"member": "In:Ga:Zn = 3:1:1, cooled at 10 K/ps", "note": "Over 15 of 16 sites, with a standard error of about 0.07.", "r²SCAN": 0.82, "HSE06": 1.73, "DD-PBE0": 2.18, "HISS": 2.23, "HSE06, relaxed": 1.77}, {"member": "In:Ga:Zn = 3:1:2, cooled at 10 K/ps", "note": "Over 13 of 14 sites, with a standard error of about 0.07.", "r²SCAN": 0.7, "HSE06": 1.63, "DD-PBE0": 2.07, "HISS": 2.12, "HSE06, relaxed": 1.64}], "agreement": {"margin": 0.1, "all methods": {"on_each_member's_sign": {"agree": 3, "disagree": 0}, "on_each_pair's_order": {"agree": 1, "disagree": 0, "too_close_to_tell": 2}}, "HSE06 against r²SCAN": {"on_each_member's_sign": {"agree": 3, "disagree": 0}, "on_each_pair's_order": {"agree": 1, "disagree": 0, "too_close_to_tell": 2}, "mean_difference": 0.9, "mean_absolute_difference_as_percent_of_the_mean_size": 109.3, "mean_absolute_difference_in_changes_between_members_as_percent_of_their_mean_size": 28.0}, "DD-PBE0 against r²SCAN": {"on_each_member's_sign": {"agree": 3, "disagree": 0}, "on_each_pair's_order": {"agree": 2, "disagree": 0, "too_close_to_tell": 1}, "mean_difference": 1.33, "mean_absolute_difference_as_percent_of_the_mean_size": 161.9, "mean_absolute_difference_in_changes_between_members_as_percent_of_their_mean_size": 40.0}, "HISS against r²SCAN": {"on_each_member's_sign": {"agree": 3, "disagree": 0}, "on_each_pair's_order": {"agree": 2, "disagree": 0, "too_close_to_tell": 1}, "mean_difference": 1.4, "mean_absolute_difference_as_percent_of_the_mean_size": 170.4, "mean_absolute_difference_in_changes_between_members_as_percent_of_their_mean_size": 16.0}, "HSE06, relaxed against r²SCAN": {"on_each_member's_sign": {"agree": 3, "disagree": 0}, "on_each_pair's_order": {"agree": 2, "disagree": 0, "too_close_to_tell": 1}, "mean_difference": 0.92, "mean_absolute_difference_as_percent_of_the_mean_size": 111.7, "mean_absolute_difference_in_changes_between_members_as_percent_of_their_mean_size": 32.0}}}, {"quantity": "the mean over sites of the level (+1/0) over the valence edge, in eV", "methods_and_checks": ["Plane-wave PAW DFT in our DFT code, in periodic amorphous cells of about 72 metal atoms that a learned potential quenched and r²SCAN relaxed. r²SCAN found the structures, and the hybrids are single points there. DD-PBE0 has 1/ε∞ of exact exchange, and HISS is a double range-separated hybrid. Each site is an O that was chosen at random, apart from its cell's others. \"HSE06, relaxed\" is no single point, but has each structure converged again in HSE06. At each charge DFT relaxed starting structures about the site. Where a first round of those gave a form of the wanted sort, with an even number of electrons, a learned potential proposed more. The lowest form of that sort was taken, which needn't be the lowest in the cell. Where hops were searched, it then settled, step by step, into any lower minimum that it reaches with its charge kept, either over less than 0.2 eV or, if that minimum is no hop away, by a way no higher than its lowest hop. The film wasn't annealed about it. At −1 it's the ion N³⁻ at the chosen O's site, or within 2.5 Å of it. At 0 that N has one hole, and at +1 it's bonded to a neighbouring O, wherever the two then lie. A lone N with two holes, or one that is bonded to several O, wasn't searched. A single hole counts as trapped if two atoms have at least 0.45 of its spin in r²SCAN, by Hirshfeld's moments. r²SCAN tends to spread a hole, and to distort the film too little about it. It may find none where a hybrid would, and the hybrids' single points may bind one too weakly. That, or a missed form, would make the correlation energy U too low. A formation energy has the Fermi level at the same method's conduction edge, counts N from ½N₂ and O from ½O₂ at rest, and has Kumagai and Oba's correction for a charge's images. A level (q/q′) is the Fermi level at which those charges' lowest forms tie. Unless they say otherwise, levels are counted from the same method's conduction edge in the perfect cell, with its atoms at rest, so a positive one is in the band. The valence edge is that cell's highest filled level, and a level under it means that the holes would rather be in the band. Two charges' forms may lie at different places, and what is calculated from both then includes the energy of that move. A site that has no such form, as one that traps nothing, has no value. Two sites that lead to one form count once. The methods share their sites, so they can agree on a difference that is only the sites' scatter. At 30 sites of ten such defects in three compositions, r²SCAN's search was repeated with up to twice the starts and other random shakes. Of their 55 forms, 51 kept their energy within 0.05 eV. The other four differed by 0.3 to 0.5 eV (20 to 35% of r²SCAN's mean gap), two each way, so a search can miss a lower form. In cells four times as large, relaxed again in r²SCAN at the lower cutoff and with no new search, 55 formation energies moved by 0.13 eV, and 39 levels by 0.12 (root mean squares; both about 9% of that gap). Those of charged added O, of two holes and of two trapped electrons moved by up to 0.5. At the same structures, 16 r²SCAN levels differed in VASP by 0.04 eV, and 47 formation energies by 0.08 (root mean squares; 3 and 6% of that gap). From each method's conduction edge, 27 two-electron levels of added O, and of N, F or Cl in an O's place, lay on average 0.60 eV higher in r²SCAN than in the RPA with G₀W₀'s edge, and 0.42 higher in HSE06 (20 and 14% of G₀W₀'s gap). DD-PBE0's and HISS's differed from the RPA's by 2 and 4% of it (root mean squares). No energy or level of this defect in an amorphous film was compared with a measurement, so those and their trends with composition are unchecked. In crystals, the enthalpies of making Zn₃N₂, GaN and InN from their metals' oxides and N₂, with O₂ given off, were compared with measured ones, at 298 K and with r²SCAN's harmonic modes. HSE06's were 8% too low (0.39 eV for each N; a root mean square), which misses our bar of 0.2 eV, DD-PBE0's 8%, r²SCAN's 6% and HISS's 3%. HSE06's changes between metals were off by 22% of the measured changes, within our bar of 50%. In crystalline ZnO, the (0/−1) level's depth under the conduction edge was compared with a measured optical threshold. HSE06's was 45% too shallow (0.95 eV), which misses our bar of 0.3 eV, r²SCAN's 72%, DD-PBE0's 30% and HISS's 27%, though a threshold can overstate a level's depth. There HSE06 puts most of the neutral form's hole on N, as is observed. The level's change between oxides is unchecked. HSE06's gap of amorphous InGaZnO₄ is 21% under measured ones, and DD-PBE0's and HISS's are 8 to 9% over."], "members": [{"member": "In:Ga:Zn = 3:1:0, cooled at 10 K/ps", "note": "Over 15 of 16 sites, with a standard error of about 0.09.", "r²SCAN": 1.01, "HSE06": 2.01, "DD-PBE0": 2.41, "HISS": 2.41, "HSE06, relaxed": 2.03}, {"member": "In:Ga:Zn = 3:1:1, cooled at 10 K/ps", "note": "Over 14 of 16 sites, with a standard error of about 0.07.", "r²SCAN": 0.76, "HSE06": 1.82, "DD-PBE0": 2.25, "HISS": 2.19, "HSE06, relaxed": 1.87}, {"member": "In:Ga:Zn = 3:1:2, cooled at 10 K/ps", "note": "Over 13 of 14 sites, with a standard error of about 0.14.", "r²SCAN": 0.58, "HSE06": 1.67, "DD-PBE0": 2.1, "HISS": 2.03, "HSE06, relaxed": 1.69}], "agreement": {"margin": 0.2, "all methods": {"on_each_member's_sign": {"agree": 3, "disagree": 0}, "on_each_pair's_order": {"agree": 1, "disagree": 0, "too_close_to_tell": 2}}, "HSE06 against r²SCAN": {"on_each_member's_sign": {"agree": 3, "disagree": 0}, "on_each_pair's_order": {"agree": 1, "disagree": 0, "too_close_to_tell": 2}, "mean_difference": 1.05, "mean_absolute_difference_as_percent_of_the_mean_size": 134.0, "mean_absolute_difference_in_changes_between_members_as_percent_of_their_mean_size": 20.9}, "DD-PBE0 against r²SCAN": {"on_each_member's_sign": {"agree": 3, "disagree": 0}, "on_each_pair's_order": {"agree": 1, "disagree": 0, "too_close_to_tell": 2}, "mean_difference": 1.47, "mean_absolute_difference_as_percent_of_the_mean_size": 187.7, "mean_absolute_difference_in_changes_between_members_as_percent_of_their_mean_size": 27.9}, "HISS against r²SCAN": {"on_each_member's_sign": {"agree": 3, "disagree": 0}, "on_each_pair's_order": {"agree": 2, "disagree": 0, "too_close_to_tell": 1}, "mean_difference": 1.43, "mean_absolute_difference_as_percent_of_the_mean_size": 182.1, "mean_absolute_difference_in_changes_between_members_as_percent_of_their_mean_size": 11.6}, "HSE06, relaxed against r²SCAN": {"on_each_member's_sign": {"agree": 3, "disagree": 0}, "on_each_pair's_order": {"agree": 1, "disagree": 0, "too_close_to_tell": 2}, "mean_difference": 1.08, "mean_absolute_difference_as_percent_of_the_mean_size": 137.9, "mean_absolute_difference_in_changes_between_members_as_percent_of_their_mean_size": 20.9}}}, {"quantity": "the mean over sites of the level (0/−1) over the valence edge, in eV", "methods_and_checks": ["Plane-wave PAW DFT in our DFT code, in periodic amorphous cells of about 72 metal atoms that a learned potential quenched and r²SCAN relaxed. r²SCAN found the structures, and the hybrids are single points there. DD-PBE0 has 1/ε∞ of exact exchange, and HISS is a double range-separated hybrid. Each site is an O that was chosen at random, apart from its cell's others. \"HSE06, relaxed\" is no single point, but has each structure converged again in HSE06. At each charge DFT relaxed starting structures about the site. Where a first round of those gave a form of the wanted sort, with an even number of electrons, a learned potential proposed more. The lowest form of that sort was taken, which needn't be the lowest in the cell. Where hops were searched, it then settled, step by step, into any lower minimum that it reaches with its charge kept, either over less than 0.2 eV or, if that minimum is no hop away, by a way no higher than its lowest hop. The film wasn't annealed about it. At −1 it's the ion N³⁻ at the chosen O's site, or within 2.5 Å of it. At 0 that N has one hole, and at +1 it's bonded to a neighbouring O, wherever the two then lie. A lone N with two holes, or one that is bonded to several O, wasn't searched. A single hole counts as trapped if two atoms have at least 0.45 of its spin in r²SCAN, by Hirshfeld's moments. r²SCAN tends to spread a hole, and to distort the film too little about it. It may find none where a hybrid would, and the hybrids' single points may bind one too weakly. That, or a missed form, would make the correlation energy U too low. A formation energy has the Fermi level at the same method's conduction edge, counts N from ½N₂ and O from ½O₂ at rest, and has Kumagai and Oba's correction for a charge's images. A level (q/q′) is the Fermi level at which those charges' lowest forms tie. Unless they say otherwise, levels are counted from the same method's conduction edge in the perfect cell, with its atoms at rest, so a positive one is in the band. The valence edge is that cell's highest filled level, and a level under it means that the holes would rather be in the band. Two charges' forms may lie at different places, and what is calculated from both then includes the energy of that move. A site that has no such form, as one that traps nothing, has no value. Two sites that lead to one form count once. The methods share their sites, so they can agree on a difference that is only the sites' scatter. At 30 sites of ten such defects in three compositions, r²SCAN's search was repeated with up to twice the starts and other random shakes. Of their 55 forms, 51 kept their energy within 0.05 eV. The other four differed by 0.3 to 0.5 eV (20 to 35% of r²SCAN's mean gap), two each way, so a search can miss a lower form. In cells four times as large, relaxed again in r²SCAN at the lower cutoff and with no new search, 55 formation energies moved by 0.13 eV, and 39 levels by 0.12 (root mean squares; both about 9% of that gap). Those of charged added O, of two holes and of two trapped electrons moved by up to 0.5. At the same structures, 16 r²SCAN levels differed in VASP by 0.04 eV, and 47 formation energies by 0.08 (root mean squares; 3 and 6% of that gap). From each method's conduction edge, 27 two-electron levels of added O, and of N, F or Cl in an O's place, lay on average 0.60 eV higher in r²SCAN than in the RPA with G₀W₀'s edge, and 0.42 higher in HSE06 (20 and 14% of G₀W₀'s gap). DD-PBE0's and HISS's differed from the RPA's by 2 and 4% of it (root mean squares). No energy or level of this defect in an amorphous film was compared with a measurement, so those and their trends with composition are unchecked. In crystals, the enthalpies of making Zn₃N₂, GaN and InN from their metals' oxides and N₂, with O₂ given off, were compared with measured ones, at 298 K and with r²SCAN's harmonic modes. HSE06's were 8% too low (0.39 eV for each N; a root mean square), which misses our bar of 0.2 eV, DD-PBE0's 8%, r²SCAN's 6% and HISS's 3%. HSE06's changes between metals were off by 22% of the measured changes, within our bar of 50%. In crystalline ZnO, the (0/−1) level's depth under the conduction edge was compared with a measured optical threshold. HSE06's was 45% too shallow (0.95 eV), which misses our bar of 0.3 eV, r²SCAN's 72%, DD-PBE0's 30% and HISS's 27%, though a threshold can overstate a level's depth. There HSE06 puts most of the neutral form's hole on N, as is observed. The level's change between oxides is unchecked. HSE06's gap of amorphous InGaZnO₄ is 21% under measured ones, and DD-PBE0's and HISS's are 8 to 9% over."], "members": [{"member": "In:Ga:Zn = 3:1:0, cooled at 10 K/ps", "note": "Over 15 of 16 sites, with a standard error of about 0.11.", "r²SCAN": 0.92, "HSE06": 1.63, "DD-PBE0": 2.05, "HISS": 2.27, "HSE06, relaxed": 1.65}, {"member": "In:Ga:Zn = 3:1:1, cooled at 10 K/ps", "note": "Over 15 of 16 sites, with a standard error of about 0.10.", "r²SCAN": 0.98, "HSE06": 1.75, "DD-PBE0": 2.21, "HISS": 2.39, "HSE06, relaxed": 1.79}, {"member": "In:Ga:Zn = 3:1:2, cooled at 10 K/ps", "note": "Over 13 of 14 sites, with a standard error of about 0.16.", "r²SCAN": 0.81, "HSE06": 1.59, "DD-PBE0": 2.05, "HISS": 2.21, "HSE06, relaxed": 1.6}], "agreement": {"margin": 0.22, "all methods": {"on_each_member's_sign": {"agree": 3, "disagree": 0}, "on_each_pair's_order": {"agree": 0, "disagree": 0, "too_close_to_tell": 3}}, "HSE06 against r²SCAN": {"on_each_member's_sign": {"agree": 3, "disagree": 0}, "on_each_pair's_order": {"agree": 0, "disagree": 0, "too_close_to_tell": 3}, "mean_difference": 0.753, "mean_absolute_difference_as_percent_of_the_mean_size": 83.4, "mean_absolute_difference_in_changes_between_members_as_percent_of_their_mean_size": null}, "DD-PBE0 against r²SCAN": {"on_each_member's_sign": {"agree": 3, "disagree": 0}, "on_each_pair's_order": {"agree": 0, "disagree": 0, "too_close_to_tell": 3}, "mean_difference": 1.2, "mean_absolute_difference_as_percent_of_the_mean_size": 132.8, "mean_absolute_difference_in_changes_between_members_as_percent_of_their_mean_size": null}, "HISS against r²SCAN": {"on_each_member's_sign": {"agree": 3, "disagree": 0}, "on_each_pair's_order": {"agree": 0, "disagree": 0, "too_close_to_tell": 3}, "mean_difference": 1.39, "mean_absolute_difference_as_percent_of_the_mean_size": 153.5, "mean_absolute_difference_in_changes_between_members_as_percent_of_their_mean_size": null}, "HSE06, relaxed against r²SCAN": {"on_each_member's_sign": {"agree": 3, "disagree": 0}, "on_each_pair's_order": {"agree": 0, "disagree": 0, "too_close_to_tell": 3}, "mean_difference": 0.777, "mean_absolute_difference_as_percent_of_the_mean_size": 86.0, "mean_absolute_difference_in_changes_between_members_as_percent_of_their_mean_size": null}}}, {"quantity": "the mean over sites of the correlation energy U, which is the second electron's level less the first's, in eV", "methods_and_checks": ["Plane-wave PAW DFT in our DFT code, in periodic amorphous cells of about 72 metal atoms that a learned potential quenched and r²SCAN relaxed. r²SCAN found the structures, and the hybrids are single points there. DD-PBE0 has 1/ε∞ of exact exchange, and HISS is a double range-separated hybrid. Each site is an O that was chosen at random, apart from its cell's others. \"HSE06, relaxed\" is no single point, but has each structure converged again in HSE06. At each charge DFT relaxed starting structures about the site. Where a first round of those gave a form of the wanted sort, with an even number of electrons, a learned potential proposed more. The lowest form of that sort was taken, which needn't be the lowest in the cell. Where hops were searched, it then settled, step by step, into any lower minimum that it reaches with its charge kept, either over less than 0.2 eV or, if that minimum is no hop away, by a way no higher than its lowest hop. The film wasn't annealed about it. At −1 it's the ion N³⁻ at the chosen O's site, or within 2.5 Å of it. At 0 that N has one hole, and at +1 it's bonded to a neighbouring O, wherever the two then lie. A lone N with two holes, or one that is bonded to several O, wasn't searched. A single hole counts as trapped if two atoms have at least 0.45 of its spin in r²SCAN, by Hirshfeld's moments. r²SCAN tends to spread a hole, and to distort the film too little about it. It may find none where a hybrid would, and the hybrids' single points may bind one too weakly. That, or a missed form, would make the correlation energy U too low. A formation energy has the Fermi level at the same method's conduction edge, counts N from ½N₂ and O from ½O₂ at rest, and has Kumagai and Oba's correction for a charge's images. A level (q/q′) is the Fermi level at which those charges' lowest forms tie. Unless they say otherwise, levels are counted from the same method's conduction edge in the perfect cell, with its atoms at rest, so a positive one is in the band. The valence edge is that cell's highest filled level, and a level under it means that the holes would rather be in the band. Two charges' forms may lie at different places, and what is calculated from both then includes the energy of that move. A site that has no such form, as one that traps nothing, has no value. Two sites that lead to one form count once. The methods share their sites, so they can agree on a difference that is only the sites' scatter. At 30 sites of ten such defects in three compositions, r²SCAN's search was repeated with up to twice the starts and other random shakes. Of their 55 forms, 51 kept their energy within 0.05 eV. The other four differed by 0.3 to 0.5 eV (20 to 35% of r²SCAN's mean gap), two each way, so a search can miss a lower form. In cells four times as large, relaxed again in r²SCAN at the lower cutoff and with no new search, 55 formation energies moved by 0.13 eV, and 39 levels by 0.12 (root mean squares; both about 9% of that gap). Those of charged added O, of two holes and of two trapped electrons moved by up to 0.5. At the same structures, 16 r²SCAN levels differed in VASP by 0.04 eV, and 47 formation energies by 0.08 (root mean squares; 3 and 6% of that gap). From each method's conduction edge, 27 two-electron levels of added O, and of N, F or Cl in an O's place, lay on average 0.60 eV higher in r²SCAN than in the RPA with G₀W₀'s edge, and 0.42 higher in HSE06 (20 and 14% of G₀W₀'s gap). DD-PBE0's and HISS's differed from the RPA's by 2 and 4% of it (root mean squares). No energy or level of this defect in an amorphous film was compared with a measurement, so those and their trends with composition are unchecked. In crystals, the enthalpies of making Zn₃N₂, GaN and InN from their metals' oxides and N₂, with O₂ given off, were compared with measured ones, at 298 K and with r²SCAN's harmonic modes. HSE06's were 8% too low (0.39 eV for each N; a root mean square), which misses our bar of 0.2 eV, DD-PBE0's 8%, r²SCAN's 6% and HISS's 3%. HSE06's changes between metals were off by 22% of the measured changes, within our bar of 50%. In crystalline ZnO, the (0/−1) level's depth under the conduction edge was compared with a measured optical threshold. HSE06's was 45% too shallow (0.95 eV), which misses our bar of 0.3 eV, r²SCAN's 72%, DD-PBE0's 30% and HISS's 27%, though a threshold can overstate a level's depth. There HSE06 puts most of the neutral form's hole on N, as is observed. The level's change between oxides is unchecked. HSE06's gap of amorphous InGaZnO₄ is 21% under measured ones, and DD-PBE0's and HISS's are 8 to 9% over."], "members": [{"member": "In:Ga:Zn = 3:1:0, cooled at 10 K/ps", "note": "Over 15 of 16 sites, with a standard error of about 0.14.", "r²SCAN": -0.08, "HSE06": -0.38, "DD-PBE0": -0.36, "HISS": -0.13, "HSE06, relaxed": -0.38}, {"member": "In:Ga:Zn = 3:1:1, cooled at 10 K/ps", "note": "Over 14 of 16 sites, with a standard error of about 0.11.", "r²SCAN": 0.19, "HSE06": -0.09, "DD-PBE0": -0.07, "HISS": 0.17, "HSE06, relaxed": -0.11}, {"member": "In:Ga:Zn = 3:1:2, cooled at 10 K/ps", "note": "Over 13 of 14 sites, with a standard error of about 0.26.", "r²SCAN": 0.23, "HSE06": -0.08, "DD-PBE0": -0.06, "HISS": 0.18, "HSE06, relaxed": -0.1}], "agreement": {"margin": 0.36, "all methods": {"on_each_member's_sign": {"agree": 0, "disagree": 0, "too_close_to_tell": 3}, "on_each_pair's_order": {"agree": 0, "disagree": 0, "too_close_to_tell": 3}}, "HSE06 against r²SCAN": {"on_each_member's_sign": {"agree": 0, "disagree": 0, "too_close_to_tell": 3}, "on_each_pair's_order": {"agree": 0, "disagree": 0, "too_close_to_tell": 3}, "mean_difference": -0.297, "mean_absolute_difference_as_percent_of_the_mean_size": null, "mean_absolute_difference_in_changes_between_members_as_percent_of_their_mean_size": null}, "DD-PBE0 against r²SCAN": {"on_each_member's_sign": {"agree": 0, "disagree": 0, "too_close_to_tell": 3}, "on_each_pair's_order": {"agree": 0, "disagree": 0, "too_close_to_tell": 3}, "mean_difference": -0.277, "mean_absolute_difference_as_percent_of_the_mean_size": null, "mean_absolute_difference_in_changes_between_members_as_percent_of_their_mean_size": null}, "HISS against r²SCAN": {"on_each_member's_sign": {"agree": 0, "disagree": 0, "too_close_to_tell": 3}, "on_each_pair's_order": {"agree": 0, "disagree": 0, "too_close_to_tell": 3}, "mean_difference": -0.04, "mean_absolute_difference_as_percent_of_the_mean_size": null, "mean_absolute_difference_in_changes_between_members_as_percent_of_their_mean_size": null}, "HSE06, relaxed against r²SCAN": {"on_each_member's_sign": {"agree": 0, "disagree": 0, "too_close_to_tell": 3}, "on_each_pair's_order": {"agree": 0, "disagree": 0, "too_close_to_tell": 3}, "mean_difference": -0.31, "mean_absolute_difference_as_percent_of_the_mean_size": null, "mean_absolute_difference_in_changes_between_members_as_percent_of_their_mean_size": null}}}, {"quantity": "the mean over sites of the formation energy at charge +1, in eV", "methods_and_checks": ["Plane-wave PAW DFT in our DFT code, in periodic amorphous cells of about 72 metal atoms that a learned potential quenched and r²SCAN relaxed. r²SCAN found the structures, and the hybrids are single points there. DD-PBE0 has 1/ε∞ of exact exchange, and HISS is a double range-separated hybrid. Each site is an O that was chosen at random, apart from its cell's others. \"HSE06, relaxed\" is no single point, but has each structure converged again in HSE06. At each charge DFT relaxed starting structures about the site. Where a first round of those gave a form of the wanted sort, with an even number of electrons, a learned potential proposed more. The lowest form of that sort was taken, which needn't be the lowest in the cell. Where hops were searched, it then settled, step by step, into any lower minimum that it reaches with its charge kept, either over less than 0.2 eV or, if that minimum is no hop away, by a way no higher than its lowest hop. The film wasn't annealed about it. At −1 it's the ion N³⁻ at the chosen O's site, or within 2.5 Å of it. At 0 that N has one hole, and at +1 it's bonded to a neighbouring O, wherever the two then lie. A lone N with two holes, or one that is bonded to several O, wasn't searched. A single hole counts as trapped if two atoms have at least 0.45 of its spin in r²SCAN, by Hirshfeld's moments. r²SCAN tends to spread a hole, and to distort the film too little about it. It may find none where a hybrid would, and the hybrids' single points may bind one too weakly. That, or a missed form, would make the correlation energy U too low. A formation energy has the Fermi level at the same method's conduction edge, counts N from ½N₂ and O from ½O₂ at rest, and has Kumagai and Oba's correction for a charge's images. A level (q/q′) is the Fermi level at which those charges' lowest forms tie. Unless they say otherwise, levels are counted from the same method's conduction edge in the perfect cell, with its atoms at rest, so a positive one is in the band. The valence edge is that cell's highest filled level, and a level under it means that the holes would rather be in the band. Two charges' forms may lie at different places, and what is calculated from both then includes the energy of that move. A site that has no such form, as one that traps nothing, has no value. Two sites that lead to one form count once. The methods share their sites, so they can agree on a difference that is only the sites' scatter. At 30 sites of ten such defects in three compositions, r²SCAN's search was repeated with up to twice the starts and other random shakes. Of their 55 forms, 51 kept their energy within 0.05 eV. The other four differed by 0.3 to 0.5 eV (20 to 35% of r²SCAN's mean gap), two each way, so a search can miss a lower form. In cells four times as large, relaxed again in r²SCAN at the lower cutoff and with no new search, 55 formation energies moved by 0.13 eV, and 39 levels by 0.12 (root mean squares; both about 9% of that gap). Those of charged added O, of two holes and of two trapped electrons moved by up to 0.5. At the same structures, 16 r²SCAN levels differed in VASP by 0.04 eV, and 47 formation energies by 0.08 (root mean squares; 3 and 6% of that gap). From each method's conduction edge, 27 two-electron levels of added O, and of N, F or Cl in an O's place, lay on average 0.60 eV higher in r²SCAN than in the RPA with G₀W₀'s edge, and 0.42 higher in HSE06 (20 and 14% of G₀W₀'s gap). DD-PBE0's and HISS's differed from the RPA's by 2 and 4% of it (root mean squares). No energy or level of this defect in an amorphous film was compared with a measurement, so those and their trends with composition are unchecked. In crystals, the enthalpies of making Zn₃N₂, GaN and InN from their metals' oxides and N₂, with O₂ given off, were compared with measured ones, at 298 K and with r²SCAN's harmonic modes. HSE06's were 8% too low (0.39 eV for each N; a root mean square), which misses our bar of 0.2 eV, DD-PBE0's 8%, r²SCAN's 6% and HISS's 3%. HSE06's changes between metals were off by 22% of the measured changes, within our bar of 50%. In crystalline ZnO, the (0/−1) level's depth under the conduction edge was compared with a measured optical threshold. HSE06's was 45% too shallow (0.95 eV), which misses our bar of 0.3 eV, r²SCAN's 72%, DD-PBE0's 30% and HISS's 27%, though a threshold can overstate a level's depth. There HSE06 puts most of the neutral form's hole on N, as is observed. The level's change between oxides is unchecked. HSE06's gap of amorphous InGaZnO₄ is 21% under measured ones, and DD-PBE0's and HISS's are 8 to 9% over."], "members": [{"member": "In:Ga:Zn = 3:1:0, cooled at 10 K/ps", "note": "Over 16 of 16 sites, with a standard error of about 0.10.", "r²SCAN": 5.0, "HSE06": 5.03, "DD-PBE0": 5.37, "HISS": 5.67, "HSE06, relaxed": 5.06}, {"member": "In:Ga:Zn = 3:1:1, cooled at 10 K/ps", "note": "Over 15 of 16 sites, with a standard error of about 0.13.", "r²SCAN": 5.08, "HSE06": 5.14, "DD-PBE0": 5.5, "HISS": 5.76, "HSE06, relaxed": 5.16}, {"member": "In:Ga:Zn = 3:1:2, cooled at 10 K/ps", "note": "Over 13 of 14 sites, with a standard error of about 0.14.", "r²SCAN": 5.12, "HSE06": 5.19, "DD-PBE0": 5.55, "HISS": 5.82, "HSE06, relaxed": 5.21}], "agreement": {"margin": 0.19, "all methods": {"on_each_member's_sign": {"agree": 3, "disagree": 0}, "on_each_pair's_order": {"agree": 0, "disagree": 0, "too_close_to_tell": 3}}, "HSE06 against r²SCAN": {"on_each_member's_sign": {"agree": 3, "disagree": 0}, "on_each_pair's_order": {"agree": 0, "disagree": 0, "too_close_to_tell": 3}, "mean_difference": 0.0533, "mean_absolute_difference_as_percent_of_the_mean_size": 1.1, "mean_absolute_difference_in_changes_between_members_as_percent_of_their_mean_size": null}, "DD-PBE0 against r²SCAN": {"on_each_member's_sign": {"agree": 3, "disagree": 0}, "on_each_pair's_order": {"agree": 0, "disagree": 0, "too_close_to_tell": 3}, "mean_difference": 0.407, "mean_absolute_difference_as_percent_of_the_mean_size": 8.0, "mean_absolute_difference_in_changes_between_members_as_percent_of_their_mean_size": null}, "HISS against r²SCAN": {"on_each_member's_sign": {"agree": 3, "disagree": 0}, "on_each_pair's_order": {"agree": 0, "disagree": 0, "too_close_to_tell": 3}, "mean_difference": 0.683, "mean_absolute_difference_as_percent_of_the_mean_size": 13.5, "mean_absolute_difference_in_changes_between_members_as_percent_of_their_mean_size": null}, "HSE06, relaxed against r²SCAN": {"on_each_member's_sign": {"agree": 3, "disagree": 0}, "on_each_pair's_order": {"agree": 0, "disagree": 0, "too_close_to_tell": 3}, "mean_difference": 0.0767, "mean_absolute_difference_as_percent_of_the_mean_size": 1.5, "mean_absolute_difference_in_changes_between_members_as_percent_of_their_mean_size": null}}}, {"quantity": "the mean over sites of the formation energy at charge 0, in eV", "methods_and_checks": ["Plane-wave PAW DFT in our DFT code, in periodic amorphous cells of about 72 metal atoms that a learned potential quenched and r²SCAN relaxed. r²SCAN found the structures, and the hybrids are single points there. DD-PBE0 has 1/ε∞ of exact exchange, and HISS is a double range-separated hybrid. Each site is an O that was chosen at random, apart from its cell's others. \"HSE06, relaxed\" is no single point, but has each structure converged again in HSE06. At each charge DFT relaxed starting structures about the site. Where a first round of those gave a form of the wanted sort, with an even number of electrons, a learned potential proposed more. The lowest form of that sort was taken, which needn't be the lowest in the cell. Where hops were searched, it then settled, step by step, into any lower minimum that it reaches with its charge kept, either over less than 0.2 eV or, if that minimum is no hop away, by a way no higher than its lowest hop. The film wasn't annealed about it. At −1 it's the ion N³⁻ at the chosen O's site, or within 2.5 Å of it. At 0 that N has one hole, and at +1 it's bonded to a neighbouring O, wherever the two then lie. A lone N with two holes, or one that is bonded to several O, wasn't searched. A single hole counts as trapped if two atoms have at least 0.45 of its spin in r²SCAN, by Hirshfeld's moments. r²SCAN tends to spread a hole, and to distort the film too little about it. It may find none where a hybrid would, and the hybrids' single points may bind one too weakly. That, or a missed form, would make the correlation energy U too low. A formation energy has the Fermi level at the same method's conduction edge, counts N from ½N₂ and O from ½O₂ at rest, and has Kumagai and Oba's correction for a charge's images. A level (q/q′) is the Fermi level at which those charges' lowest forms tie. Unless they say otherwise, levels are counted from the same method's conduction edge in the perfect cell, with its atoms at rest, so a positive one is in the band. The valence edge is that cell's highest filled level, and a level under it means that the holes would rather be in the band. Two charges' forms may lie at different places, and what is calculated from both then includes the energy of that move. A site that has no such form, as one that traps nothing, has no value. Two sites that lead to one form count once. The methods share their sites, so they can agree on a difference that is only the sites' scatter. At 30 sites of ten such defects in three compositions, r²SCAN's search was repeated with up to twice the starts and other random shakes. Of their 55 forms, 51 kept their energy within 0.05 eV. The other four differed by 0.3 to 0.5 eV (20 to 35% of r²SCAN's mean gap), two each way, so a search can miss a lower form. In cells four times as large, relaxed again in r²SCAN at the lower cutoff and with no new search, 55 formation energies moved by 0.13 eV, and 39 levels by 0.12 (root mean squares; both about 9% of that gap). Those of charged added O, of two holes and of two trapped electrons moved by up to 0.5. At the same structures, 16 r²SCAN levels differed in VASP by 0.04 eV, and 47 formation energies by 0.08 (root mean squares; 3 and 6% of that gap). From each method's conduction edge, 27 two-electron levels of added O, and of N, F or Cl in an O's place, lay on average 0.60 eV higher in r²SCAN than in the RPA with G₀W₀'s edge, and 0.42 higher in HSE06 (20 and 14% of G₀W₀'s gap). DD-PBE0's and HISS's differed from the RPA's by 2 and 4% of it (root mean squares). No energy or level of this defect in an amorphous film was compared with a measurement, so those and their trends with composition are unchecked. In crystals, the enthalpies of making Zn₃N₂, GaN and InN from their metals' oxides and N₂, with O₂ given off, were compared with measured ones, at 298 K and with r²SCAN's harmonic modes. HSE06's were 8% too low (0.39 eV for each N; a root mean square), which misses our bar of 0.2 eV, DD-PBE0's 8%, r²SCAN's 6% and HISS's 3%. HSE06's changes between metals were off by 22% of the measured changes, within our bar of 50%. In crystalline ZnO, the (0/−1) level's depth under the conduction edge was compared with a measured optical threshold. HSE06's was 45% too shallow (0.95 eV), which misses our bar of 0.3 eV, r²SCAN's 72%, DD-PBE0's 30% and HISS's 27%, though a threshold can overstate a level's depth. There HSE06 puts most of the neutral form's hole on N, as is observed. The level's change between oxides is unchecked. HSE06's gap of amorphous InGaZnO₄ is 21% under measured ones, and DD-PBE0's and HISS's are 8 to 9% over."], "members": [{"member": "In:Ga:Zn = 3:1:0, cooled at 10 K/ps", "note": "Over 15 of 16 sites, with a standard error of about 0.05.", "r²SCAN": 4.71, "HSE06": 4.76, "DD-PBE0": 4.77, "HISS": 4.86, "HSE06, relaxed": 4.76}, {"member": "In:Ga:Zn = 3:1:1, cooled at 10 K/ps", "note": "Over 15 of 16 sites, with a standard error of about 0.07.", "r²SCAN": 4.59, "HSE06": 4.65, "DD-PBE0": 4.66, "HISS": 4.73, "HSE06, relaxed": 4.64}, {"member": "In:Ga:Zn = 3:1:2, cooled at 10 K/ps", "note": "Over 13 of 14 sites, with a standard error of about 0.04.", "r²SCAN": 4.61, "HSE06": 4.69, "DD-PBE0": 4.69, "HISS": 4.78, "HSE06, relaxed": 4.69}], "agreement": {"margin": 0.1, "all methods": {"on_each_member's_sign": {"agree": 3, "disagree": 0}, "on_each_pair's_order": {"agree": 1, "disagree": 0, "too_close_to_tell": 2}}, "HSE06 against r²SCAN": {"on_each_member's_sign": {"agree": 3, "disagree": 0}, "on_each_pair's_order": {"agree": 1, "disagree": 0, "too_close_to_tell": 2}, "mean_difference": 0.0633, "mean_absolute_difference_as_percent_of_the_mean_size": 1.4, "mean_absolute_difference_in_changes_between_members_as_percent_of_their_mean_size": null}, "DD-PBE0 against r²SCAN": {"on_each_member's_sign": {"agree": 3, "disagree": 0}, "on_each_pair's_order": {"agree": 1, "disagree": 0, "too_close_to_tell": 2}, "mean_difference": 0.07, "mean_absolute_difference_as_percent_of_the_mean_size": 1.5, "mean_absolute_difference_in_changes_between_members_as_percent_of_their_mean_size": null}, "HISS against r²SCAN": {"on_each_member's_sign": {"agree": 3, "disagree": 0}, "on_each_pair's_order": {"agree": 1, "disagree": 0, "too_close_to_tell": 2}, "mean_difference": 0.153, "mean_absolute_difference_as_percent_of_the_mean_size": 3.3, "mean_absolute_difference_in_changes_between_members_as_percent_of_their_mean_size": null}, "HSE06, relaxed against r²SCAN": {"on_each_member's_sign": {"agree": 3, "disagree": 0}, "on_each_pair's_order": {"agree": 1, "disagree": 0, "too_close_to_tell": 2}, "mean_difference": 0.06, "mean_absolute_difference_as_percent_of_the_mean_size": 1.3, "mean_absolute_difference_in_changes_between_members_as_percent_of_their_mean_size": null}}}, {"quantity": "the mean over sites of the formation energy at charge −1, in eV", "methods_and_checks": ["Plane-wave PAW DFT in our DFT code, in periodic amorphous cells of about 72 metal atoms that a learned potential quenched and r²SCAN relaxed. r²SCAN found the structures, and the hybrids are single points there. DD-PBE0 has 1/ε∞ of exact exchange, and HISS is a double range-separated hybrid. Each site is an O that was chosen at random, apart from its cell's others. \"HSE06, relaxed\" is no single point, but has each structure converged again in HSE06. At each charge DFT relaxed starting structures about the site. Where a first round of those gave a form of the wanted sort, with an even number of electrons, a learned potential proposed more. The lowest form of that sort was taken, which needn't be the lowest in the cell. Where hops were searched, it then settled, step by step, into any lower minimum that it reaches with its charge kept, either over less than 0.2 eV or, if that minimum is no hop away, by a way no higher than its lowest hop. The film wasn't annealed about it. At −1 it's the ion N³⁻ at the chosen O's site, or within 2.5 Å of it. At 0 that N has one hole, and at +1 it's bonded to a neighbouring O, wherever the two then lie. A lone N with two holes, or one that is bonded to several O, wasn't searched. A single hole counts as trapped if two atoms have at least 0.45 of its spin in r²SCAN, by Hirshfeld's moments. r²SCAN tends to spread a hole, and to distort the film too little about it. It may find none where a hybrid would, and the hybrids' single points may bind one too weakly. That, or a missed form, would make the correlation energy U too low. A formation energy has the Fermi level at the same method's conduction edge, counts N from ½N₂ and O from ½O₂ at rest, and has Kumagai and Oba's correction for a charge's images. A level (q/q′) is the Fermi level at which those charges' lowest forms tie. Unless they say otherwise, levels are counted from the same method's conduction edge in the perfect cell, with its atoms at rest, so a positive one is in the band. The valence edge is that cell's highest filled level, and a level under it means that the holes would rather be in the band. Two charges' forms may lie at different places, and what is calculated from both then includes the energy of that move. A site that has no such form, as one that traps nothing, has no value. Two sites that lead to one form count once. The methods share their sites, so they can agree on a difference that is only the sites' scatter. At 30 sites of ten such defects in three compositions, r²SCAN's search was repeated with up to twice the starts and other random shakes. Of their 55 forms, 51 kept their energy within 0.05 eV. The other four differed by 0.3 to 0.5 eV (20 to 35% of r²SCAN's mean gap), two each way, so a search can miss a lower form. In cells four times as large, relaxed again in r²SCAN at the lower cutoff and with no new search, 55 formation energies moved by 0.13 eV, and 39 levels by 0.12 (root mean squares; both about 9% of that gap). Those of charged added O, of two holes and of two trapped electrons moved by up to 0.5. At the same structures, 16 r²SCAN levels differed in VASP by 0.04 eV, and 47 formation energies by 0.08 (root mean squares; 3 and 6% of that gap). From each method's conduction edge, 27 two-electron levels of added O, and of N, F or Cl in an O's place, lay on average 0.60 eV higher in r²SCAN than in the RPA with G₀W₀'s edge, and 0.42 higher in HSE06 (20 and 14% of G₀W₀'s gap). DD-PBE0's and HISS's differed from the RPA's by 2 and 4% of it (root mean squares). No energy or level of this defect in an amorphous film was compared with a measurement, so those and their trends with composition are unchecked. In crystals, the enthalpies of making Zn₃N₂, GaN and InN from their metals' oxides and N₂, with O₂ given off, were compared with measured ones, at 298 K and with r²SCAN's harmonic modes. HSE06's were 8% too low (0.39 eV for each N; a root mean square), which misses our bar of 0.2 eV, DD-PBE0's 8%, r²SCAN's 6% and HISS's 3%. HSE06's changes between metals were off by 22% of the measured changes, within our bar of 50%. In crystalline ZnO, the (0/−1) level's depth under the conduction edge was compared with a measured optical threshold. HSE06's was 45% too shallow (0.95 eV), which misses our bar of 0.3 eV, r²SCAN's 72%, DD-PBE0's 30% and HISS's 27%, though a threshold can overstate a level's depth. There HSE06 puts most of the neutral form's hole on N, as is observed. The level's change between oxides is unchecked. HSE06's gap of amorphous InGaZnO₄ is 21% under measured ones, and DD-PBE0's and HISS's are 8 to 9% over."], "members": [{"member": "In:Ga:Zn = 3:1:0, cooled at 10 K/ps", "note": "Over 16 of 16 sites, with a standard error of about 0.08.", "r²SCAN": 4.32, "HSE06": 4.1, "DD-PBE0": 3.79, "HISS": 3.9, "HSE06, relaxed": 4.05}, {"member": "In:Ga:Zn = 3:1:1, cooled at 10 K/ps", "note": "Over 16 of 16 sites, with a standard error of about 0.06.", "r²SCAN": 4.39, "HSE06": 4.16, "DD-PBE0": 3.84, "HISS": 3.97, "HSE06, relaxed": 4.11}, {"member": "In:Ga:Zn = 3:1:2, cooled at 10 K/ps", "note": "Over 13 of 14 sites, with a standard error of about 0.13.", "r²SCAN": 4.33, "HSE06": 4.1, "DD-PBE0": 3.78, "HISS": 3.91, "HSE06, relaxed": 4.06}], "agreement": {"margin": 0.19, "all methods": {"on_each_member's_sign": {"agree": 3, "disagree": 0}, "on_each_pair's_order": {"agree": 0, "disagree": 0, "too_close_to_tell": 3}}, "HSE06 against r²SCAN": {"on_each_member's_sign": {"agree": 3, "disagree": 0}, "on_each_pair's_order": {"agree": 0, "disagree": 0, "too_close_to_tell": 3}, "mean_difference": -0.227, "mean_absolute_difference_as_percent_of_the_mean_size": 5.2, "mean_absolute_difference_in_changes_between_members_as_percent_of_their_mean_size": null}, "DD-PBE0 against r²SCAN": {"on_each_member's_sign": {"agree": 3, "disagree": 0}, "on_each_pair's_order": {"agree": 0, "disagree": 0, "too_close_to_tell": 3}, "mean_difference": -0.543, "mean_absolute_difference_as_percent_of_the_mean_size": 12.5, "mean_absolute_difference_in_changes_between_members_as_percent_of_their_mean_size": null}, "HISS against r²SCAN": {"on_each_member's_sign": {"agree": 3, "disagree": 0}, "on_each_pair's_order": {"agree": 0, "disagree": 0, "too_close_to_tell": 3}, "mean_difference": -0.42, "mean_absolute_difference_as_percent_of_the_mean_size": 9.7, "mean_absolute_difference_in_changes_between_members_as_percent_of_their_mean_size": null}, "HSE06, relaxed against r²SCAN": {"on_each_member's_sign": {"agree": 3, "disagree": 0}, "on_each_pair's_order": {"agree": 0, "disagree": 0, "too_close_to_tell": 3}, "mean_difference": -0.273, "mean_absolute_difference_as_percent_of_the_mean_size": 6.3, "mean_absolute_difference_in_changes_between_members_as_percent_of_their_mean_size": null}}}, {"quantity": "the mean over sites of the energy of filling the same site's vacancy from ½N₂, from charge 0 to −1, with electrons at the conduction edge, in eV", "methods_and_checks": ["Plane-wave PAW DFT in our DFT code, in periodic amorphous cells of about 72 metal atoms that a learned potential quenched and r²SCAN relaxed. r²SCAN found the structures, and the hybrids are single points there. DD-PBE0 has 1/ε∞ of exact exchange, and HISS is a double range-separated hybrid. Each site is an O that was chosen at random, apart from its cell's others. \"HSE06, relaxed\" is no single point, but has each structure converged again in HSE06. At each charge DFT relaxed starting structures about the site. Where a first round of those gave a form of the wanted sort, with an even number of electrons, a learned potential proposed more. The lowest form of that sort was taken, which needn't be the lowest in the cell. Where hops were searched, it then settled, step by step, into any lower minimum that it reaches with its charge kept, either over less than 0.2 eV or, if that minimum is no hop away, by a way no higher than its lowest hop. The film wasn't annealed about it. At −1 it's the ion N³⁻ at the chosen O's site, or within 2.5 Å of it. At 0 that N has one hole, and at +1 it's bonded to a neighbouring O, wherever the two then lie. A lone N with two holes, or one that is bonded to several O, wasn't searched. A single hole counts as trapped if two atoms have at least 0.45 of its spin in r²SCAN, by Hirshfeld's moments. r²SCAN tends to spread a hole, and to distort the film too little about it. It may find none where a hybrid would, and the hybrids' single points may bind one too weakly. That, or a missed form, would make the correlation energy U too low. A formation energy has the Fermi level at the same method's conduction edge, counts N from ½N₂ and O from ½O₂ at rest, and has Kumagai and Oba's correction for a charge's images. A level (q/q′) is the Fermi level at which those charges' lowest forms tie. Unless they say otherwise, levels are counted from the same method's conduction edge in the perfect cell, with its atoms at rest, so a positive one is in the band. The valence edge is that cell's highest filled level, and a level under it means that the holes would rather be in the band. Two charges' forms may lie at different places, and what is calculated from both then includes the energy of that move. A site that has no such form, as one that traps nothing, has no value. Two sites that lead to one form count once. The methods share their sites, so they can agree on a difference that is only the sites' scatter. At 30 sites of ten such defects in three compositions, r²SCAN's search was repeated with up to twice the starts and other random shakes. Of their 55 forms, 51 kept their energy within 0.05 eV. The other four differed by 0.3 to 0.5 eV (20 to 35% of r²SCAN's mean gap), two each way, so a search can miss a lower form. In cells four times as large, relaxed again in r²SCAN at the lower cutoff and with no new search, 55 formation energies moved by 0.13 eV, and 39 levels by 0.12 (root mean squares; both about 9% of that gap). Those of charged added O, of two holes and of two trapped electrons moved by up to 0.5. At the same structures, 16 r²SCAN levels differed in VASP by 0.04 eV, and 47 formation energies by 0.08 (root mean squares; 3 and 6% of that gap). From each method's conduction edge, 27 two-electron levels of added O, and of N, F or Cl in an O's place, lay on average 0.60 eV higher in r²SCAN than in the RPA with G₀W₀'s edge, and 0.42 higher in HSE06 (20 and 14% of G₀W₀'s gap). DD-PBE0's and HISS's differed from the RPA's by 2 and 4% of it (root mean squares). No energy or level of this defect in an amorphous film was compared with a measurement, so those and their trends with composition are unchecked. In crystals, the enthalpies of making Zn₃N₂, GaN and InN from their metals' oxides and N₂, with O₂ given off, were compared with measured ones, at 298 K and with r²SCAN's harmonic modes. HSE06's were 8% too low (0.39 eV for each N; a root mean square), which misses our bar of 0.2 eV, DD-PBE0's 8%, r²SCAN's 6% and HISS's 3%. HSE06's changes between metals were off by 22% of the measured changes, within our bar of 50%. In crystalline ZnO, the (0/−1) level's depth under the conduction edge was compared with a measured optical threshold. HSE06's was 45% too shallow (0.95 eV), which misses our bar of 0.3 eV, r²SCAN's 72%, DD-PBE0's 30% and HISS's 27%, though a threshold can overstate a level's depth. There HSE06 puts most of the neutral form's hole on N, as is observed. The level's change between oxides is unchecked. HSE06's gap of amorphous InGaZnO₄ is 21% under measured ones, and DD-PBE0's and HISS's are 8 to 9% over."], "members": [{"member": "In:Ga:Zn = 3:1:0, cooled at 10 K/ps", "note": "Over 12 of 16 sites, with a standard error of about 0.12. Those that have it needn't be typical.", "r²SCAN": 0.5, "HSE06": 0.47, "DD-PBE0": 0.13, "HISS": -0.22, "HSE06, relaxed": 0.45}, {"member": "In:Ga:Zn = 3:1:1, cooled at 10 K/ps", "note": "Over 12 of 16 sites, with a standard error of about 0.18. Those that have it needn't be typical.", "r²SCAN": 0.82, "HSE06": 0.82, "DD-PBE0": 0.45, "HISS": 0.18, "HSE06, relaxed": 0.79}, {"member": "In:Ga:Zn = 3:1:2, cooled at 10 K/ps", "note": "Over 8 of 14 sites, with a standard error of about 0.13. Those that have it needn't be typical.", "r²SCAN": 1.03, "HSE06": 1.06, "DD-PBE0": 0.7, "HISS": 0.49, "HSE06, relaxed": 1.01}], "agreement": {"margin": 0.26, "all methods": {"on_each_member's_sign": {"agree": 1, "disagree": 0, "too_close_to_tell": 2}, "on_each_pair's_order": {"agree": 2, "disagree": 0, "too_close_to_tell": 1}}, "HSE06 against r²SCAN": {"on_each_member's_sign": {"agree": 3, "disagree": 0}, "on_each_pair's_order": {"agree": 2, "disagree": 0, "too_close_to_tell": 1}, "mean_difference": 0.0, "mean_absolute_difference_as_percent_of_the_mean_size": 2.6, "mean_absolute_difference_in_changes_between_members_as_percent_of_their_mean_size": 11.3}, "DD-PBE0 against r²SCAN": {"on_each_member's_sign": {"agree": 2, "disagree": 0, "too_close_to_tell": 1}, "on_each_pair's_order": {"agree": 2, "disagree": 0, "too_close_to_tell": 1}, "mean_difference": -0.357, "mean_absolute_difference_as_percent_of_the_mean_size": 45.5, "mean_absolute_difference_in_changes_between_members_as_percent_of_their_mean_size": 7.5}, "HISS against r²SCAN": {"on_each_member's_sign": {"agree": 1, "disagree": 0, "too_close_to_tell": 2}, "on_each_pair's_order": {"agree": 2, "disagree": 0, "too_close_to_tell": 1}, "mean_difference": -0.633, "mean_absolute_difference_as_percent_of_the_mean_size": 80.9, "mean_absolute_difference_in_changes_between_members_as_percent_of_their_mean_size": 34.0}, "HSE06, relaxed against r²SCAN": {"on_each_member's_sign": {"agree": 3, "disagree": 0}, "on_each_pair's_order": {"agree": 2, "disagree": 0, "too_close_to_tell": 1}, "mean_difference": -0.0333, "mean_absolute_difference_as_percent_of_the_mean_size": 4.3, "mean_absolute_difference_in_changes_between_members_as_percent_of_their_mean_size": 5.7}}}, {"quantity": "the mean over sites of the energy of filling the same site's vacancy from ½N₂, from charge +2 to −1, with electrons at the conduction edge, in eV", "methods_and_checks": ["Plane-wave PAW DFT in our DFT code, in periodic amorphous cells of about 72 metal atoms that a learned potential quenched and r²SCAN relaxed. r²SCAN found the structures, and the hybrids are single points there. DD-PBE0 has 1/ε∞ of exact exchange, and HISS is a double range-separated hybrid. Each site is an O that was chosen at random, apart from its cell's others. \"HSE06, relaxed\" is no single point, but has each structure converged again in HSE06. At each charge DFT relaxed starting structures about the site. Where a first round of those gave a form of the wanted sort, with an even number of electrons, a learned potential proposed more. The lowest form of that sort was taken, which needn't be the lowest in the cell. Where hops were searched, it then settled, step by step, into any lower minimum that it reaches with its charge kept, either over less than 0.2 eV or, if that minimum is no hop away, by a way no higher than its lowest hop. The film wasn't annealed about it. At −1 it's the ion N³⁻ at the chosen O's site, or within 2.5 Å of it. At 0 that N has one hole, and at +1 it's bonded to a neighbouring O, wherever the two then lie. A lone N with two holes, or one that is bonded to several O, wasn't searched. A single hole counts as trapped if two atoms have at least 0.45 of its spin in r²SCAN, by Hirshfeld's moments. r²SCAN tends to spread a hole, and to distort the film too little about it. It may find none where a hybrid would, and the hybrids' single points may bind one too weakly. That, or a missed form, would make the correlation energy U too low. A formation energy has the Fermi level at the same method's conduction edge, counts N from ½N₂ and O from ½O₂ at rest, and has Kumagai and Oba's correction for a charge's images. A level (q/q′) is the Fermi level at which those charges' lowest forms tie. Unless they say otherwise, levels are counted from the same method's conduction edge in the perfect cell, with its atoms at rest, so a positive one is in the band. The valence edge is that cell's highest filled level, and a level under it means that the holes would rather be in the band. Two charges' forms may lie at different places, and what is calculated from both then includes the energy of that move. A site that has no such form, as one that traps nothing, has no value. Two sites that lead to one form count once. The methods share their sites, so they can agree on a difference that is only the sites' scatter. At 30 sites of ten such defects in three compositions, r²SCAN's search was repeated with up to twice the starts and other random shakes. Of their 55 forms, 51 kept their energy within 0.05 eV. The other four differed by 0.3 to 0.5 eV (20 to 35% of r²SCAN's mean gap), two each way, so a search can miss a lower form. In cells four times as large, relaxed again in r²SCAN at the lower cutoff and with no new search, 55 formation energies moved by 0.13 eV, and 39 levels by 0.12 (root mean squares; both about 9% of that gap). Those of charged added O, of two holes and of two trapped electrons moved by up to 0.5. At the same structures, 16 r²SCAN levels differed in VASP by 0.04 eV, and 47 formation energies by 0.08 (root mean squares; 3 and 6% of that gap). From each method's conduction edge, 27 two-electron levels of added O, and of N, F or Cl in an O's place, lay on average 0.60 eV higher in r²SCAN than in the RPA with G₀W₀'s edge, and 0.42 higher in HSE06 (20 and 14% of G₀W₀'s gap). DD-PBE0's and HISS's differed from the RPA's by 2 and 4% of it (root mean squares). No energy or level of this defect in an amorphous film was compared with a measurement, so those and their trends with composition are unchecked. In crystals, the enthalpies of making Zn₃N₂, GaN and InN from their metals' oxides and N₂, with O₂ given off, were compared with measured ones, at 298 K and with r²SCAN's harmonic modes. HSE06's were 8% too low (0.39 eV for each N; a root mean square), which misses our bar of 0.2 eV, DD-PBE0's 8%, r²SCAN's 6% and HISS's 3%. HSE06's changes between metals were off by 22% of the measured changes, within our bar of 50%. In crystalline ZnO, the (0/−1) level's depth under the conduction edge was compared with a measured optical threshold. HSE06's was 45% too shallow (0.95 eV), which misses our bar of 0.3 eV, r²SCAN's 72%, DD-PBE0's 30% and HISS's 27%, though a threshold can overstate a level's depth. There HSE06 puts most of the neutral form's hole on N, as is observed. The level's change between oxides is unchecked. HSE06's gap of amorphous InGaZnO₄ is 21% under measured ones, and DD-PBE0's and HISS's are 8 to 9% over."], "members": [{"member": "In:Ga:Zn = 3:1:0, cooled at 10 K/ps", "note": "Over 14 of 16 sites, with a standard error of about 0.22.", "r²SCAN": 1.64, "HSE06": 1.37, "DD-PBE0": 0.4, "HISS": 0.1, "HSE06, relaxed": 1.26}, {"member": "In:Ga:Zn = 3:1:1, cooled at 10 K/ps", "note": "Over 11 of 16 sites, with a standard error of about 0.31. Those that have it needn't be typical.", "r²SCAN": 1.65, "HSE06": 1.32, "DD-PBE0": 0.3, "HISS": 0.11, "HSE06, relaxed": 1.21}, {"member": "In:Ga:Zn = 3:1:2, cooled at 10 K/ps", "note": "Over 8 of 14 sites, with a standard error of about 0.35. Those that have it needn't be typical.", "r²SCAN": 1.41, "HSE06": 1.09, "DD-PBE0": 0.07, "HISS": -0.07, "HSE06, relaxed": 0.98}], "agreement": {"margin": 0.49, "all methods": {"on_each_member's_sign": {"agree": 0, "disagree": 0, "too_close_to_tell": 3}, "on_each_pair's_order": {"agree": 0, "disagree": 0, "too_close_to_tell": 3}}, "HSE06 against r²SCAN": {"on_each_member's_sign": {"agree": 3, "disagree": 0}, "on_each_pair's_order": {"agree": 0, "disagree": 0, "too_close_to_tell": 3}, "mean_difference": -0.307, "mean_absolute_difference_as_percent_of_the_mean_size": 19.6, "mean_absolute_difference_in_changes_between_members_as_percent_of_their_mean_size": null}, "DD-PBE0 against r²SCAN": {"on_each_member's_sign": {"agree": 0, "disagree": 0, "too_close_to_tell": 3}, "on_each_pair's_order": {"agree": 0, "disagree": 0, "too_close_to_tell": 3}, "mean_difference": -1.31, "mean_absolute_difference_as_percent_of_the_mean_size": 83.6, "mean_absolute_difference_in_changes_between_members_as_percent_of_their_mean_size": null}, "HISS against r²SCAN": {"on_each_member's_sign": {"agree": 0, "disagree": 0, "too_close_to_tell": 3}, "on_each_pair's_order": {"agree": 0, "disagree": 0, "too_close_to_tell": 3}, "mean_difference": -1.52, "mean_absolute_difference_as_percent_of_the_mean_size": 97.0, "mean_absolute_difference_in_changes_between_members_as_percent_of_their_mean_size": null}, "HSE06, relaxed against r²SCAN": {"on_each_member's_sign": {"agree": 3, "disagree": 0}, "on_each_pair's_order": {"agree": 0, "disagree": 0, "too_close_to_tell": 3}, "mean_difference": -0.417, "mean_absolute_difference_as_percent_of_the_mean_size": 26.6, "mean_absolute_difference_in_changes_between_members_as_percent_of_their_mean_size": null}}}]}